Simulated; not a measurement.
{"material": "Al₀.₃₁₂₅Ga₀.₆₈₇₅N/AlN on AlN(0001)", "family": "junctions of wurtzite nitrides and oxides", "design": {"substrate": "AlN", "face": "0001", "first": "Al0.3125Ga0.6875N", "second": "AlN"}, "junction": "Al₀.₃₁₂₅Ga₀.₆₈₇₅N/AlN on AlN(0001)", "substrate": "AlN", "face": "0001", "method": "VASP. Each layer is strained to the substrate's lattice and relaxed in r²SCAN+rVV10. Its band edges are HSE06's, plus the shift that spin–orbit coupling gives the valence edge in r²SCAN. A superlattice of the two, relaxed in r²SCAN, lines them up. An alloy's conduction edge is the centre of its lowest unfolded valley.", "check_against_measurements": {"summary": "Against ten measured wurtzite junctions, all with GaN or ZnO as one side, changes in the barrier for holes were worse than predicting none. That comes from ScAlN on GaN, which missed a second-hand value (Jin et al., 2020, as quoted by Lonergan et al., 2026) by 0.79 eV. Our DFT code gives the same barrier within 0.01, and the cause is unchecked. Scandium was left out of these rules after that was seen. The other nine missed by 0.07 on average, where their measured barriers average only 0.11 and none is over 0.25, so they miss the bar too. Of four barriers for electrons, two came out at about half the measured value, and one at over twice it. Larger barriers are unchecked, and the gaps weren't scored.", "properties": {"barrier for electrons": {"bar": "missed, with only four measured junctions against the six needed, which were 0.18 eV off on barriers that average 0.33", "least_change_taken_as_resolved": "0.35 eV"}, "barrier for holes": {"bar": "missed, with an error in a change of 0.25 eV, or 0.09 without one junction with scandium, where predicting no change has 0.17 and the bar is half of that", "least_change_taken_as_resolved": "0.35 eV"}}, "failed": {"barrier for holes, counting one junction with scandium, which was then left out of the family": "an error in a change of 0.25 eV, against a bar of 0.09 and 0.17 for predicting no change"}}, "limits": "The atoms are at rest and the interfaces abrupt. Each layer is taken as coherent and uniform, whether or not it could be grown so. This method's gaps are mostly too small, by up to about 0.3 eV in cubic III–V compounds, 0.5 in cubic II–VI ones and 0.9 in ZnO, so it can close a narrow gap that is really open. On this polar face the layers' polarisation gives them fields. The barriers are the steps at the interfaces, without those. An alloy's small cell can split its top valence bands without any strain, which lifts its valence edge. The small cell also mixes the valleys, so the conduction edge can lie 0.3 eV above the cell's lowest level, and is then uncertain by about 0.1. The line-up is the mean over two cuts of the alloy's cell, of which the first is shown.", "definition": "A barrier is the step in energy that a carrier meets in passing from the first layer into the second, as the mean of the superlattice's two interfaces. For electrons it is the second layer's conduction edge less the first's, and for holes the first layer's valence edge less the second's.", "barriers_eV": {"HSE06": {"electrons": 1.064, "holes": 0.606}, "HSE06 with spin–orbit coupling": {"electrons": 1.064, "holes": 0.607}}, "alignment_as_calculated": "of type I, with both carriers in the first layer", "fields_along_0001_in_the_superlattices_layers_MV_per_cm": [-4.3, 4.6], "first_layer": {"material": "Al0.3125Ga0.6875N", "cell": "one special quasirandom structure of 32 atoms", "unstrained_a_by_Vegards_law_A": 3.157, "mean_strain_in_plane_percent": -1.74, "strain_along_growth_axis_percent": 1.0, "mean_tensile_stress_in_plane_GPa": -8.4, "mean_bond_lengths_A": {"Al–N": 1.879, "Ga–N": 1.928}, "band_gap_eV": {"HSE06": 3.967, "HSE06 with spin–orbit coupling": 3.965}, "HSE06_valleys_above_conduction_edge_eV": {"Γ": [0.0], "U": [1.58, 1.57, 1.57], "K": [2.06], "M": [2.69, 2.66, 2.67]}, "r2SCAN_splitting_of_top_two_valence_bands_by_strain_and_the_cells_low_symmetry_eV": 0.011, "structure_before_relaxing": {"cell_A": [[6.204, 0.0, 0.0], [-3.102, 5.373, 0.0], [0.0, 0.0, 10.338]], "symbols": ["Al", "N", "Ga", "N", "Al", "N", "Ga", "N", "Al", "N", "Ga", "N", "Ga", "N", "Ga", "N", "Ga", "N", "Al", "N", "Ga", "N", "Ga", "N", "Al", "N", "Ga", "N", "Ga", "N", "Ga", "N"], "positions_A": [[-0.0, 1.791, 1.292], [-0.0, 1.791, 3.231], [1.551, 0.895, 3.877], [1.551, 0.895, 0.646], [-0.0, 1.791, 6.462], [-0.0, 1.791, 8.4], [1.551, 0.895, 9.046], [1.551, 0.895, 5.815], [-1.551, 4.477, 1.292], [-1.551, 4.477, 3.231], [-0.0, 3.582, 3.877], [-0.0, 3.582, 0.646], [-1.551, 4.477, 6.462], [-1.551, 4.477, 8.4], [-0.0, 3.582, 9.046], [-0.0, 3.582, 5.815], [3.102, 1.791, 1.292], [3.102, 1.791, 3.231], [4.653, 0.895, 3.877], [4.653, 0.895, 0.646], [3.102, 1.791, 6.462], [3.102, 1.791, 8.4], [4.653, 0.895, 9.046], [4.653, 0.895, 5.815], [1.551, 4.477, 1.292], [1.551, 4.477, 3.231], [3.102, 3.582, 3.877], [3.102, 3.582, 0.646], [1.551, 4.477, 6.462], [1.551, 4.477, 8.4], [3.102, 3.582, 9.046], [3.102, 3.582, 5.815]]}, "structure_after_relaxing": {"cell_A": [[6.204, 0.0, 0.0], [-3.102, 5.373, 0.0], [0.0, 0.0, 10.333]], "symbols": ["Al", "N", "Ga", "N", "Al", "N", "Ga", "N", "Al", "N", "Ga", "N", "Ga", "N", "Ga", "N", "Ga", "N", "Al", "N", "Ga", "N", "Ga", "N", "Al", "N", "Ga", "N", "Ga", "N", "Ga", "N"], "positions_A": [[-0.003, 1.79, 1.302], [-0.035, 1.771, 3.186], [1.541, 0.894, 3.872], [1.514, 0.88, 0.677], [-0.006, 1.789, 6.444], [-0.003, 1.794, 8.334], [1.541, 0.901, 9.057], [1.517, 0.913, 5.819], [-1.549, 4.478, 1.289], [-1.549, 4.48, 3.169], [0.0, 3.579, 3.861], [0.002, 3.578, 0.702], [-1.547, 4.477, 6.465], [-1.548, 4.475, 8.405], [0.002, 3.572, 9.072], [0.001, 3.543, 5.808], [3.104, 1.786, 1.308], [3.135, 1.769, 3.251], [4.662, 0.893, 3.864], [4.69, 0.877, 0.672], [3.11, 1.786, 6.451], [3.104, 1.79, 8.4], [4.663, 0.898, 9.06], [4.691, 0.913, 5.759], [1.548, 4.481, 1.301], [1.548, 4.519, 3.191], [3.101, 3.59, 3.861], [3.099, 3.619, 0.689], [1.549, 4.484, 6.453], [1.548, 4.478, 8.395], [3.1, 3.584, 9.073], [3.103, 3.585, 5.797]]}}, "second_layer": {"material": "AlN", "cell": "four atoms", "unstrained_a_by_Vegards_law_A": 3.102, "mean_strain_in_plane_percent": 0.0, "strain_along_growth_axis_percent": 0.0, "mean_tensile_stress_in_plane_GPa": 0.0, "mean_bond_lengths_A": {"Al–N": 1.888}, "band_gap_eV": {"HSE06": 5.637, "HSE06 with spin–orbit coupling": 5.636}, "HSE06_valleys_above_conduction_edge_eV": {"Γ": [-0.0], "U": [0.67, 0.67, 0.67], "K": [0.71], "M": [1.55, 1.55, 1.55]}, "r2SCAN_splitting_of_top_two_valence_bands_eV": 0.223, "structure_before_relaxing": {"cell_A": [[3.102, 0.0, 0.0], [-1.551, 2.686, 0.0], [0.0, 0.0, 4.97]], "symbols": ["Al", "N", "Al", "N"], "positions_A": [[-0.0, 1.791, 1.242], [-0.0, 1.791, 3.106], [1.551, 0.895, 3.728], [1.551, 0.895, 0.621]]}, "structure_after_relaxing": {"cell_A": [[3.102, 0.0, 0.0], [-1.551, 2.686, 0.0], [0.0, 0.0, 4.97]], "symbols": ["Al", "N", "Al", "N"], "positions_A": [[0.0, 1.791, 1.226], [-0.0, 1.791, 3.123], [1.551, 0.895, 3.711], [1.551, 0.895, 0.638]]}}, "superlattice_before_relaxing": {"cell_A": [[6.204, 0.0, 0.0], [-3.102, 5.373, 0.0], [0.0, 0.0, 30.409]], "symbols": ["Al", "N", "Ga", "N", "Al", "N", "Ga", "N", "Al", "N", "Ga", "N", "Ga", "N", "Ga", "N", "Ga", "N", "Al", "N", "Ga", "N", "Ga", "N", "Al", "N", "Ga", "N", "Ga", "N", "Ga", "N", "Al", "N", "Ga", "N", "Al", "N", "Ga", "N", "Ga", "N", "Al", "N", "Al", "N", "Ga", "N", "Al", "N", "Al", "N", "Al", "N", "Al", "N", "Al", "N", "Al", "N", "Al", "N", "Al", "N", "Al", "N", "Al", "N", "Al", "N", "Al", "N", "Al", "N", "Al", "N", "Al", "N", "Al", "N", "Al", "N", "Al", "N", "Al", "N", "Al", "N", "Al", "N", "Al", "N", "Al", "N", "Al", "N"], "positions_A": [[-0.003, 1.79, 1.302], [-0.035, 1.771, 3.186], [1.541, 0.894, 3.872], [1.514, 0.88, 0.677], [-0.006, 1.789, 6.444], [-0.003, 1.794, 8.334], [1.541, 0.901, 9.057], [1.517, 0.913, 5.819], [-1.549, 4.478, 1.289], [-1.549, 4.48, 3.169], [0.0, 3.579, 3.861], [0.002, 3.578, 0.702], [-1.547, 4.477, 6.465], [-1.548, 4.475, 8.405], [0.002, 3.572, 9.072], [0.001, 3.543, 5.808], [3.104, 1.786, 1.308], [3.135, 1.769, 3.251], [4.662, 0.893, 3.864], [4.69, 0.877, 0.672], [3.11, 1.786, 6.451], [3.104, 1.79, 8.4], [4.663, 0.898, 9.06], [4.691, 0.913, 5.759], [1.548, 4.481, 1.301], [1.548, 4.519, 3.191], [3.101, 3.59, 3.861], [3.099, 3.619, 0.689], [1.549, 4.484, 6.453], [1.548, 4.478, 8.395], [3.1, 3.584, 9.073], [3.103, 3.585, 5.797], [-0.003, 1.79, 11.635], [-0.035, 1.771, 13.519], [1.541, 0.894, 14.205], [1.514, 0.88, 11.01], [-1.549, 4.478, 11.622], [-1.549, 4.48, 13.502], [0.0, 3.579, 14.193], [0.002, 3.578, 11.034], [3.104, 1.786, 11.641], [3.135, 1.769, 13.584], [4.662, 0.893, 14.196], [4.69, 0.877, 11.005], [1.548, 4.481, 11.633], [1.548, 4.519, 13.524], [3.101, 3.59, 14.193], [3.099, 3.619, 11.022], [-0.0, 1.791, 16.725], [-0.0, 1.791, 18.622], [1.551, 0.895, 19.21], [1.551, 0.895, 16.137], [-0.0, 1.791, 21.695], [-0.0, 1.791, 23.592], [1.551, 0.895, 24.18], [1.551, 0.895, 21.107], [-0.0, 1.791, 26.665], [-0.0, 1.791, 28.562], [1.551, 0.895, 29.15], [1.551, 0.895, 26.077], [-1.551, 4.477, 16.725], [-1.551, 4.477, 18.622], [-0.0, 3.582, 19.21], [-0.0, 3.582, 16.137], [-1.551, 4.477, 21.695], [-1.551, 4.477, 23.592], [-0.0, 3.582, 24.18], [-0.0, 3.582, 21.107], [-1.551, 4.477, 26.665], [-1.551, 4.477, 28.562], [-0.0, 3.582, 29.15], [-0.0, 3.582, 26.077], [3.102, 1.791, 16.725], [3.102, 1.791, 18.622], [4.653, 0.895, 19.21], [4.653, 0.895, 16.137], [3.102, 1.791, 21.695], [3.102, 1.791, 23.592], [4.653, 0.895, 24.18], [4.653, 0.895, 21.107], [3.102, 1.791, 26.665], [3.102, 1.791, 28.562], [4.653, 0.895, 29.15], [4.653, 0.895, 26.077], [1.551, 4.477, 16.725], [1.551, 4.477, 18.622], [3.102, 3.582, 19.21], [3.102, 3.582, 16.137], [1.551, 4.477, 21.695], [1.551, 4.477, 23.592], [3.102, 3.582, 24.18], [3.102, 3.582, 21.107], [1.551, 4.477, 26.665], [1.551, 4.477, 28.562], [3.102, 3.582, 29.15], [3.102, 3.582, 26.077]]}, "superlattice_after_relaxing": {"cell_A": [[6.204, 0.0, 0.0], [-3.102, 5.373, 0.0], [0.0, 0.0, 30.409]], "symbols": ["Al", "N", "Ga", "N", "Al", "N", "Ga", "N", "Al", "N", "Ga", "N", "Ga", "N", "Ga", "N", "Ga", "N", "Al", "N", "Ga", "N", "Ga", "N", "Al", "N", "Ga", "N", "Ga", "N", "Ga", "N", "Al", "N", "Ga", "N", "Al", "N", "Ga", "N", "Ga", "N", "Al", "N", "Al", "N", "Ga", "N", "Al", "N", "Al", "N", "Al", "N", "Al", "N", "Al", "N", "Al", "N", "Al", "N", "Al", "N", "Al", "N", "Al", "N", "Al", "N", "Al", "N", "Al", "N", "Al", "N", "Al", "N", "Al", "N", "Al", "N", "Al", "N", "Al", "N", "Al", "N", "Al", "N", "Al", "N", "Al", "N", "Al", "N"], "positions_A": [[-0.003, 1.79, 1.275], [-0.036, 1.771, 3.17], [1.54, 0.894, 3.852], [1.517, 0.878, 0.657], [-0.006, 1.789, 6.428], [-0.003, 1.794, 8.328], [1.541, 0.902, 9.046], [1.516, 0.913, 5.81], [-1.55, 4.477, 1.269], [-1.549, 4.479, 3.157], [0.0, 3.578, 3.838], [0.002, 3.581, 0.677], [-1.546, 4.477, 6.449], [-1.548, 4.476, 8.4], [0.002, 3.573, 9.059], [0.001, 3.543, 5.798], [3.104, 1.787, 1.292], [3.135, 1.769, 3.242], [4.663, 0.893, 3.844], [4.686, 0.875, 0.649], [3.11, 1.785, 6.433], [3.104, 1.79, 8.394], [4.663, 0.899, 9.049], [4.692, 0.914, 5.749], [1.549, 4.481, 1.279], [1.548, 4.519, 3.178], [3.1, 3.59, 3.841], [3.099, 3.619, 0.661], [1.548, 4.485, 6.436], [1.548, 4.479, 8.389], [3.1, 3.584, 9.058], [3.104, 3.585, 5.788], [-0.003, 1.791, 11.628], [-0.036, 1.772, 13.525], [1.544, 0.893, 14.196], [1.514, 0.881, 11.01], [-1.55, 4.478, 11.61], [-1.551, 4.479, 13.498], [-0.0, 3.583, 14.186], [0.003, 3.578, 11.034], [3.104, 1.789, 11.63], [3.135, 1.772, 13.582], [4.659, 0.892, 14.189], [4.691, 0.878, 11.005], [1.549, 4.481, 11.623], [1.55, 4.519, 13.522], [3.101, 3.591, 14.193], [3.099, 3.62, 11.017], [-0.006, 1.788, 16.727], [-0.003, 1.79, 18.62], [1.552, 0.896, 19.217], [1.549, 0.893, 16.154], [0.0, 1.791, 21.709], [0.0, 1.79, 23.6], [1.551, 0.895, 24.199], [1.551, 0.896, 21.109], [0.0, 1.792, 26.687], [0.0, 1.793, 28.578], [1.548, 0.895, 29.179], [1.551, 0.895, 26.091], [-1.55, 4.477, 16.739], [-1.55, 4.477, 18.627], [0.001, 3.581, 19.22], [-0.001, 3.582, 16.148], [-1.551, 4.477, 21.707], [-1.551, 4.477, 23.599], [-0.0, 3.582, 24.197], [0.001, 3.581, 21.111], [-1.55, 4.476, 26.69], [-1.549, 4.475, 28.582], [0.001, 3.581, 29.186], [-0.001, 3.582, 26.087], [3.108, 1.788, 16.72], [3.105, 1.789, 18.616], [4.653, 0.896, 19.223], [4.656, 0.894, 16.095], [3.102, 1.791, 21.709], [3.102, 1.791, 23.6], [4.653, 0.895, 24.199], [4.653, 0.895, 21.112], [3.102, 1.791, 26.692], [3.101, 1.791, 28.586], [4.655, 0.893, 29.174], [4.652, 0.895, 26.091], [1.551, 4.484, 16.727], [1.551, 4.48, 18.62], [3.101, 3.581, 19.217], [3.103, 3.585, 16.153], [1.551, 4.477, 21.709], [1.551, 4.477, 23.6], [3.102, 3.581, 24.199], [3.101, 3.581, 21.109], [1.55, 4.476, 26.687], [1.549, 4.475, 28.578], [3.1, 3.584, 29.18], [3.102, 3.581, 26.091]]}, "run_times": ["r²SCAN+rVV10 relaxation of a strained layer in VASP, 2 runs (4 to 32 atoms): 98 to 805 s each on 16 vCPUs (AMD EPYC, Intel Xeon).", "r²SCAN and HSE06 levels of a strained layer in VASP, 2 runs (4 to 32 atoms): 66 to 1,701 s each on 16 vCPUs (AMD EPYC, Intel Xeon).", "r²SCAN levels of a strained layer, without and with spin–orbit coupling, in VASP, 2 runs (4 to 32 atoms): 37 to 857 s each on 16 vCPUs (Intel Xeon).", "r²SCAN relaxation of the superlattice in VASP, 2 runs (96 atoms): 634 to 675 s each on 60 vCPUs (AMD EPYC, Intel Xeon)."]}